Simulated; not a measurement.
{"formula": "Rb3Ge2I7", "space_group": "I4/mmm", "property": "relaxed structure and formation energy", "method": {"name": "r²SCAN+rVV10", "program": "our DFT code"}, "notes": ["A learned potential took the relaxation's first steps, and DFT finished it. No distortion of lower symmetry was looked for, except any that an order of spins or orbitals brings, so the crystal may be unstable against one.", "The values with spin–orbit coupling rest on a further run, with no atom moved. All the others leave it out. In our tests on six compounds, our DFT code and VASP differed by 0.01 eV per atom on average in the coupling's effect on the formation energy.", "The hull is built from a list of measured and predicted phases of these elements, in the same method. Most of those were relaxed by a learned potential and then loosely by DFT, which in a few left the potential's cell as it was.", "A label such as Rb1 counts that element's sites, in the structure's order.", "The formation energy is relative to bcc Rb, diamond Ge and solid I₂.", "Our list of phases has no other structure of this formula, so none was compared.", "With spin–orbit coupling a gap in r²SCAN+rVV10 is usually too narrow, so it needn't be nearer the real one than the gap without."], "caution": "Some of these results are doubtful; see the notes after them.", "structure": {"cell": {"a": 5.827, "c": 29.764}, "sites": [["Rb", "2a", 0, 0, 0], ["Rb", "4e", 0, 0, 0.1786], ["Ge", "4e", 0, 0, 0.3981], ["I", "2b", 0, 0, 0.5], ["I", "4e", 0, 0, 0.3002], ["I", "8g", 0, 0.5, 0.0968]], "relaxed_in": "r²SCAN+rVV10", "before_relaxation": {"source": "a calculated one from the Alexandria database", "space_group": "I4/mmm", "cell": {"a": 5.955, "c": 30.35}, "sites": [["Rb", "2a", 0, 0, 0], ["Rb", "4e", 0, 0, 0.1786], ["Ge", "4e", 0, 0, 0.3984], ["I", "2b", 0, 0, 0.5], ["I", "4e", 0, 0, 0.3015], ["I", "8g", 0, 0.5, 0.0971]]}}, "values": {"formation_energy_eV_per_atom": -0.996, "energy_above_hull_meV_per_atom": 31, "cohesive_energy_eV_per_atom": 2.73, "band_gap_eV": 0.88, "gap_is_direct": true, "least_direct_gap_eV": 0.88, "density_g_per_cm3": 4.24, "volume_Å3_per_atom": 42.1, "magnetic_order": "none", "formation_energy_with_spin_orbit_eV_per_atom": -0.983, "band_gap_with_spin_orbit_eV": 0.75, "least_direct_gap_with_spin_orbit_eV": 0.75, "dimensions_of_bonding": 3, "is_polar": false, "nearest_neighbours_Å": {"Ge–I": 2.91, "Rb–I": 3.62}, "neighbours": {"Rb1": "12 I (8 at 4.10 and 4 at 4.12 Å) [RbI₁₂ cuboctahedron]", "Rb2": "9 I (1 at 3.62, 4 at 3.80 and 4 at 4.17 Å)", "Ge": "6 I (1 at 2.91, 4 at 2.92 and 1 at 3.03 Å) [GeI₆ octahedron]", "I1": "2 Ge at 3.03 Å (180° apart) and 4 Rb at 4.12 Å", "I2": "1 Ge at 2.91 Å and 5 Rb (1 at 3.62 and 4 at 4.17 Å)", "I3": "2 Ge at 2.92 Å (174° apart) and 4 Rb (2 at 3.80 and 2 at 4.10 Å)"}, "lowest_mixture_of_other_formulas": [{"formula": "RbGeI3", "space_group": "P2_12_12_1", "share_of_atoms": 0.694, "formation_energy_eV_per_atom": -0.89, "structure_is_from": "the Materials Project"}, {"formula": "Rb4GeI6", "space_group": "R-3c", "share_of_atoms": 0.306, "formation_energy_eV_per_atom": -1.338, "structure_is_from": "Alexandria"}], "energy_above_that_mixture_meV_per_atom": 31}, "notes_on_the_results": {"notes": ["Through its 6 I, Ge shares corners with 5 Ge (Ge–I–Ge 174 to 180°). That count leaves out Rb.", "No moments survive from a start with parallel spins.", "The band gap is direct, at the zone-boundary point k = (0.5, 0.5, 0). Here k is in the reciprocal axes of the conventional cell.", "At its size, the gap in r²SCAN+rVV10 is typically 20 to 40% too narrow, by our tests, and can be under half the real one."], "on_the_method": {"known_error": "On compounds with a large volume per atom in our tests, it missed measured formation enthalpies by 0.06 eV per atom and volumes by 1.7% on average. Its competing phases and elements may have used any of our builds. Put on one zero, their energies agreed within 0.13 meV per atom in nine of ten, but about one magnetic run in fifty ended in another state."}}, "run_times": {"relaxation_and_ground_state": ["The learned potential PET-MAD, first guess at the structure, which DFT may not use (12 atoms): 16 s on 4 vCPUs (AMD EPYC).", "Our DFT code, r²SCAN+rVV10 single point, 2 runs (12 atoms, 25 k-points): 17 s and 32 s (spin-polarised) on 4 vCPUs (Intel Xeon).", "Our DFT code, r²SCAN+rVV10 relaxation (12 atoms, 25 k-points, 7 steps): 47 s on 4 vCPUs (Intel Xeon).", "Our DFT code, r²SCAN+rVV10 relaxation (12 atoms, 100 k-points, 3 steps): 17 s on 16 vCPUs (Intel Xeon).", "Our DFT code, r²SCAN+rVV10 single point with band energies, 2 runs (12 atoms, 64 k-points): 10 s (bands at 23 k-points) and 17 s (bands at 49 k-points) on 16 vCPUs (Intel Xeon).", "Our DFT code, r²SCAN+rVV10 single point with band energies, 2 runs (12 atoms, 64 k-points): 27 s (bands at 5 k-points) and 29 s (bands at 7 k-points) on 4 vCPUs (Intel Xeon).", "Our DFT code, r²SCAN+rVV10+SOC single point with band energies, 2 runs (12 atoms, 25 k-points): 13 s (bands at 6 k-points) and 39 s (with a search for the band edges over many further k-points) on 16 vCPUs (Intel Xeon).", "Together these used 37 vCPU-minutes."]}}